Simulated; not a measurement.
{"formula": "Zn3P2S8", "space_group": "P-4n2", "property": "the band gap as a Kohn–Sham gap plus an explicit derivative discontinuity", "method": {"name": "the GLLB-SC potential, starting from the crystal as relaxed in r²SCAN", "program": "GPAW 26.7.0", "run_in": "GLLB-SC", "in_general": "Kuisma and colleagues' potential (2010) models exact exchange, and jumps when an electron is added. It runs self-consistently on the ground state's structure, in any antiferromagnetic order, without spin–orbit coupling. Against measured gaps (Tran and Blaha's list, 2017), at measured cells, ours err by 0.35 eV without bias for 29 common s–p semiconductors. They average 0.8 eV too high for 19 wide-gap insulators, and 0.9 too low for four copper(I) compounds. GPAW gives the levels and the discontinuity, and our own scripts find the band edges. Any check in JDFTx uses pseudopotentials from an atomic solver of our own, since it can't read GPAW's files."}, "structure": {"cell": {"a": 7.833, "c": 9.096}, "sites": [["Zn", "2a", 0, 0, 0], ["Zn", "4h", 0, 0.5, 0.0154], ["P", "4f", 0.2423, 0.2577, 0.25], ["S", "8i", 0.0235, 0.7485, 0.8622], ["S", "8i", 0.0312, 0.237, 0.3749]], "relaxed_in": "r²SCAN", "starting_structure": "a measured one from the Crystallography Open Database"}, "values": {"band_gap_in_GLLB-SC_in_eV": 4.16, "excess_of_the_least_direct_gap_over_the_band_gap_in_GLLB-SC_in_eV": 0}, "notes_on_the_results": {"notes": ["Band gap in GLLB-SC, by GPAW, on the structure that r²SCAN gave: 4.16 eV, direct, at Γ.", "The Kohn–Sham levels lie 2.96 eV apart, and the derivative discontinuity raises the empty ones by 1.20 eV.", "Band gap in r²SCAN itself, by our DFT code in the ground state: 2.72 eV, direct, at Γ."]}, "run_times": {"this_calculation": ["GPAW, GLLB-SC ground state and band-edge search (26 atoms, 3×3×3 k-mesh): 16 min on 16 vCPUs (Intel Xeon)."]}}